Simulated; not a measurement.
{"formula": "RbLiNp2S4", "space_group": "Cmcm", "property": "Mössbauer parameters", "of": {"nucleus": "237Np"}, "method": {"name": "r²SCAN", "program": "dft", "known_error": "In our tests its isomer shifts missed 6 measured ones by 6 mm/s on average, of a range of 92."}, "notes": ["The parameters are for atoms at rest. They are calculated with harder PAW data than usual. Velocities are for the γ ray of 59.54 keV. The coupling is eQVzz, for the ground level's tabulated quadrupole moment Q of +3886 mb (Stone, IAEA, INDC(NDS)-0833, 2021).", "The isomer shift is against NpAl₂, from the density at the nucleus by a straight line that is fitted to the measured shifts of 6 sites. So few sites, of which only one is in a metal, make the known error itself unsure. The one of Np(VI) was missed by 16 mm/s when it was left out of the fit. We haven't compared this nucleus's calculated couplings with measured ones.", "Spin–orbit coupling is left out, which can move the gradients at and beside Np. In our tests it moved some heavy elements' by next to nothing, and Bi's in Bi₂Se₃ by over half.", "The gradients are those of the magnetic state, whose order, uneven filling of the orbitals or slight distortion can give a site a gradient or an asymmetry that the structure's symmetry forbids.", "The remaining notes are on the crystal's structure and ground state.", "A partly filled 5f shell has several states in r²SCAN, and a calculation can end in one that is up to 0.1 eV per atom above the lowest, with another gap and another ranking of the magnetic orders.", "The ground state's moments on neptunium are the spins alone, without the orbital moments that spin–orbit coupling brings. The real moments on neptunium, and their order, may be quite different, or they may vanish.", "r²SCAN puts the filled 5f levels of neptunium too high and the empty ones too low, so the real gap may be much wider than r²SCAN's.", "r²SCAN can choose the wrong magnetic order, or give one to a crystal that really has none."], "caution": "The crystal's structure or ground state is in some doubt; see the notes after the results.", "structure": {"cell": {"a": 4.156, "b": 13.938, "c": 14.189}, "sites": [["Rb", "4c", 0, 0.1061, 0.25], ["Li", "4c", 0, 0.8323, 0.25], ["Np", "8f", 0, 0.3672, 0.059], ["S", "4a", 0, 0, 0], ["S", "4c", 0, 0.4195, 0.25], ["S", "8f", 0, 0.2588, 0.6076]], "relaxed_in": "r²SCAN", "starting_structure": "a calculated one from the Alexandria database"}, "values": {"sites": {"Np": {"isomer_shift_mm_per_s": 24, "quadrupole_coupling_mm_per_s": null}}}, "ground_state": {"method": "r²SCAN", "program": "dft", "energy_above_hull_meV_per_atom": 0, "magnetic_order": "antiferromagnetic", "kind_of_order_is_decided_in_this_method": false}, "notes_on_the_results": {"notes": ["At Np the calculation gives a quadrupole coupling eQVzz of +9.51 mm/s, from Vzz = +4.86 at 48° to its shortest bond (to S) and η = 0.20, with Vzz in 10²¹ V/m².", "No quadrupole coupling is given as a value, since the f shell may be partly filled, and this calculation can't be relied on for which of its orbitals are filled.", "No hyperfine field is given, since at Np it usually comes mostly from the 5f electrons' orbital moment, which needs spin–orbit coupling.", "The remaining notes are on the crystal's structure and ground state.", "Its orders lie further apart than couplings of spins could put them, mostly by their fillings of the 5f orbitals, so the order is in doubt."]}, "run_times": {"this_property": ["r²SCAN single point with electric field gradients (16 atoms, 96 k-points, spin-polarised, 800 eV cutoff): 10 min on 16 vCPUs (Intel Xeon)."]}}